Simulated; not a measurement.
{"formula": "KEuFe4P4", "space_group": "P4/mmm", "property": "Mössbauer parameters", "of": {"nucleus": "151Eu"}, "method": {"name": "r²SCAN", "program": "dft", "known_error": "In our tests its isomer shifts missed 26 measured ones by 1.3 mm/s on average, of a range of 14."}, "notes": ["The parameters are for atoms at rest. Velocities are for the γ ray of 21.54 keV. The coupling is eQVzz, for the ground level's tabulated quadrupole moment Q of +903 mb (Stone, IAEA, INDC(NDS)-0833, 2021).", "The isomer shift is against EuF₃, from the density at the nucleus by a straight line that is fitted to the measured shifts of 26 sites. It spreads the shifts of Eu(II) about half as widely again as they are measured. For Eu(III) it has held only in oxides and a fluoride. Beside Cl and Br, r²SCAN left that ion partly divalent, and its shift 4 mm/s too low. We haven't compared this nucleus's calculated couplings with measured ones.", "Spin–orbit coupling is left out, which can move the gradients at and beside Eu. In our tests it moved some heavy elements' by next to nothing, and Bi's in Bi₂Se₃ by over half.", "The gradients are those of the magnetic state, whose order, uneven filling of the orbitals or slight distortion can give a site a gradient or an asymmetry that the structure's symmetry forbids.", "In a metal, Eu that is really trivalent or of intermediate valence can come out too nearly divalent, with a shift that is several mm/s too low.", "The remaining notes are on the crystal's structure and ground state.", "r²SCAN puts Eu's filled 4f levels too high, which narrows the gap of a compound of divalent Eu or closes it, and its volume can be 5% too small. r²SCAN puts the magnetic metals Cr, Fe and Co too low in energy beside many of their compounds, so one that has been made can seem unstable, most of all where that element is among its competing phases.", "In square sheets of Fe in tetrahedra, r²SCAN gives moments that are too large, and often a gap. Real crystals with such sheets are mostly metals, with smaller moments or, as in FeSe and LiFeAs, no magnetic order.", "r²SCAN can give a metal moments that are too large, or that the real one lacks, and can choose the wrong order."], "caution": "The crystal's structure or ground state is in some doubt; see the notes after the results.", "values": {"sites": {"Eu": {"isomer_shift_mm_per_s": -9.2, "quadrupole_coupling_mm_per_s": -4.05, "Vzz_1e21_V_per_m2": -3.22, "asymmetry": 0.12, "Vzz_axis": "along c"}}}, "structure": {"cell": {"a": 3.843, "c": 12.144}, "sites": [["K", "1a", 0, 0, 0], ["Eu", "1d", 0.5, 0.5, 0.5], ["Fe", "4i", 0, 0.5, 0.2697], ["P", "2g", 0, 0, 0.371], ["P", "2h", 0.5, 0.5, 0.171]], "relaxed_in": "r²SCAN", "starting_structure": "a calculated one, made by putting other elements into a structure from the Materials Project or the Crystallography Open Database and relaxing it with the learned potential PET-OMat"}, "ground_state": {"method": "r²SCAN", "program": "dft", "energy_above_hull_meV_per_atom": 6, "magnetic_order": "antiferromagnetic"}, "notes_on_the_results": {"notes": ["No hyperfine field is given, since in our tests at Eu and Gd its contact part was 3 to 8 times the whole measured field.", "The remaining notes are on the crystal's structure and ground state.", "In its magnetic order, a distortion strains the crystal by up to 1.2% and shifts atoms by up to 0.01 Å, which is averaged out in the structure that is given."]}, "run_times": {"this_property": ["r²SCAN single point with electric field gradients, 2 runs (20 atoms, spin-polarised): 2.7 min (252 k-points) and 8.7 min (576 k-points) on 16 vCPUs (Intel Xeon)."]}}